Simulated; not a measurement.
{"formula": "EuMnO3", "space_group": "Pnma", "property": "the elastic constants, and the bulk, shear and Young's moduli, in a hybrid", "method": {"name": "small strains in a hybrid, starting from the crystal as relaxed in B3LYP", "program": "dft", "run_in": "B3LYP", "as_run": ["The DFT code strained the relaxed crystal in B3LYP. Its stresses aren't corrected for its coarse k-mesh, since we make no such correction for a magnetic insulator."], "by_quantity": ["bulk modulus: B3LYP, Hill's mean"], "in_general": "The crystal is strained slightly along each independent direction, in the hybrid that relaxed it and its own magnetic order. Each cell's atoms are relaxed on a coarse k-mesh, and r²SCAN's change of stress on a fine one corrects for that, except in a magnetic or correlated insulator, or where a strain nearly closes r²SCAN's gap. The moduli are Hill's means at 0 K. The DFT code relaxes the crystal and each strained cell's atoms, and gives the stresses. Our own scripts combine them and fit the constants."}, "notes": ["The DFT code strained the relaxed crystal in B3LYP. Its stresses aren't corrected for its coarse k-mesh, since we make no such correction for a magnetic insulator."], "structure": {"cell": {"a": 6.006, "b": 7.434, "c": 5.428}, "sites": [["Eu", "4c", 0.0787, 0.25, 0.4917], ["Mn", "4a", 0, 0, 0], ["O", "4c", 0.4636, 0.25, 0.6019], ["O", "8d", 0.1643, 0.5469, 0.7069]], "relaxed_in": "B3LYP", "starting_structure": "a measured one from the Crystallography Open Database"}, "values": {"bulk_modulus_in_GPa": 137, "shear_modulus_in_GPa": 71, "Young's_modulus_in_GPa": 181}, "notes_on_the_results": {"notes": ["Elastic constants in GPa (atoms relaxed under strains of about 1%, x along a and y in the plane of a and b): C₁₁ = 161, C₁₂ = 121, C₁₃ = 71.0, C₂₂ = 305, C₂₃ = 109, C₃₃ = 238, C₄₄ = 94.0, C₅₅ = 59.2, C₆₆ = 80.3.", "A polycrystal, by Hill's mean: bulk modulus 137 GPa, shear modulus 70.7 GPa, Young's modulus 181 GPa, Poisson's ratio 0.28."]}, "run_times": {"this_calculation": ["B3LYP relaxation in a fixed cell for the elastic constants, 7 runs (20 atoms, 54 k-points, spin-polarised): from 2.4 min to 5.6 min (both of those: 4 steps) on 16 vCPUs, summing to 27 min."]}}